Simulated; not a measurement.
{"formula": "FeCl4", "space_group": "Cmmm", "property": "orbital make-up of the electronic states", "method": {"name": "r²SCAN+U+rVV10 (U = 2.5 eV on Fe), with Löwdin's projections of the states", "program": "our DFT code", "known_error": "In our tests on eleven compounds of Cr to Ni, VASP's U, which acts on other orbitals than our DFT code's, gave the d states 1 to 9 points more of the valence edge, in one made the lowest empty state another band's, and moved the d states' centre up by up to 0.4 eV and the anion's p down by up to 0.6 in the five where those were compared, while another choice of orbitals often changes a share by 10 to 60% of itself."}, "notes": ["Our DFT code projects the states on free atoms' orbitals, made orthogonal by Löwdin's method, and our own script averages over energy, so counts and shares are approximate.", "A shell's centre is the mean energy of the middle 80% of its filled states, over all its element's atoms, and its marks are the means around their 10% and 90% points. Its count includes its share of the bonds, so a formally empty shell has one too.", "Energies are from the Fermi level, and states are counted down to −12 eV, or −17 for Cl 3p. A shell may have gaps between its marks, so its centre is a mean and needn't be a level. Weight in a distant band can pull a mark far out, and the centre too.", "The U lowers the filled states of the shell that it acts on and raises the empty ones, so these figures depend on its size.", "Densities of states are of both spins, and are converged to about 5%, except beside narrow peaks and in dips. Those at the Fermi level are averaged over about 0.1 eV, so beside a steep edge they take in its tail.", "The rest of the states lies in shells that aren't named, such as most elements' outer s, or in no orbital, as between the atoms. Most metals' empty p shells aren't projected on, so their neighbours' counts and shares take in part of that weight.", "The remaining notes are on the crystal's structure and ground state.", "r²SCAN+U+rVV10 can choose the wrong magnetic order, or give one to a crystal that really has none."], "caution": "The crystal's structure or ground state is in some doubt; see the notes after the results.", "values": {"filled_shells": {"Fe 3d": {"electrons_per_atom": 5.8, "centre_eV": -5.95, "lower_mark_eV": -6.8, "upper_mark_eV": -2.2}, "Cl 3p": {"electrons_per_atom": 5.4, "centre_eV": -1.96, "lower_mark_eV": -4.2, "upper_mark_eV": -0.5}}, "states_at_the_fermi_level_per_eV_per_atom": 0.42, "mean_states_per_eV_per_atom_in_ranges_from_the_fermi_level": {"−1.5 to 0 eV": 1.26, "−0.3 to 0 eV": 0.66, "0 to 0.3 eV": 0.29, "0 to 1.5 eV": 0.15}, "shares_at_the_fermi_level_percent": {"Cl 3p": 97, "Fe 3d": 2, "the rest": 1}, "states_at_the_fermi_level_per_eV_per_atom_of_its_element": {"Fe 3d": 0.037, "Cl 3p": 0.51}}, "structure": {"cell": {"a": 7.284, "b": 9.061, "c": 3.433}, "sites": [["Fe", "2d", 0, 0, 0.5], ["Cl", "4h", 0.3134, 0, 0.5], ["Cl", "4i", 0, 0.1832, 0]], "relaxed_in": "r²SCAN+U+rVV10 (U = 2.5 eV on Fe)", "starting_structure": "a calculated one from the Materials Project"}, "ground_state": {"method": "r²SCAN+U+rVV10", "program": "our DFT code", "energy_above_hull_meV_per_atom": 178, "magnetic_order": "antiferromagnetic", "kind_of_order_is_decided_in_this_method": false}, "notes_on_the_results": {"notes": ["Within 1.5 eV of the Fermi level the density of states, per eV and atom and averaged over about 0.1 eV, is highest (2.26) at −0.60 eV. It stays above half of that from −1.13 to −0.33 eV. Unaveraged, it is under 0.002, as in a gap or a very light band, from about +0.83 to +1.28 eV.", "The remaining notes are on the crystal's structure and ground state.", "The magnetic order is undecided, since the lowest states are too close to rank with confidence.", "The electrons with a U may settle in several states, and this is the lowest that a search found in this cell.", "The crystal comes out as a metal with its U, which suits insulators: a U favours moments, and an order of charges or orbitals that would open a gap can be missed."]}, "run_times": {"this_property": ["Our DFT code, r²SCAN+U+rVV10 single point with density of states (10 atoms, 200 k-points, 1,368-point k-mesh for the density of states, spin-polarised): 62 s on 16 vCPUs (Intel Xeon)."]}}